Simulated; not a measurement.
{"formula": "HfZrPd3", "space_group": "C2/m", "property": "Bader charges", "method": {"name": "r²SCAN, with Bader's analysis of the density", "program": "our DFT code", "known_error": "In our tests on over 100 crystals, our DFT code's and VASP's mean charges of an element differed by 0.01 e in the median, and by about 0.3 e at most, in perchlorates, where our DFT code's match a calculation with all the electrons."}, "notes": ["Sites are numbered by element in the order of the structure's list, and are given only where an element's atoms differ by 0.05 e or more.", "A Bader charge is not an oxidation state: in a salt it's usually smaller, and in an alloy it also counts how the atoms share the space.", "Our own script averages the atoms' charges, and gives any maximum of the density on a bond between two like atoms of a non-metal or metalloid to those atoms.", "Electrons between the atoms, as in an electride, count as an atom's unless the density has a maximum there.", "The values leave out spin–orbit coupling."], "values": {"mean_charges_e": {"Hf": 1.62, "Zr": 1.55, "Pd": -1.06}, "charges_of_unlike_sites_e": {"Pd1": -1.02, "Pd2": -1.14, "Pd3": -1.02}, "mean_basin_volumes_Å3": {"Hf": 13.7, "Zr": 14.1, "Pd": 19.9}}, "structure": {"cell": {"a": 10.126, "b": 3.746, "c": 9.213, "beta": 90.32}, "sites": [["Hf", "4i", 0.1416, 0, 0.07], ["Zr", "4i", 0.3574, 0, 0.4309], ["Pd", "4i", 0.0529, 0, 0.3545], ["Pd", "4i", 0.2506, 0, 0.7537], ["Pd", "4i", 0.444, 0, 0.1404]], "relaxed_in": "r²SCAN", "starting_structure": "a calculated one from the Alexandria database"}, "ground_state": {"method": "r²SCAN", "program": "our DFT code", "energy_above_hull_meV_per_atom": 93, "magnetic_order": "none"}, "run_times": {"this_property": ["Our DFT code, r²SCAN single point with Bader charges (10 atoms, 588 k-points): 18 s on 16 vCPUs (Intel Xeon)."]}}